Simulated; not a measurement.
{"formula": "Ba2CuOsO6", "space_group": "I4/mmm", "property": "a calculation that gave no result", "of": {"calculation": "the phonons' Boltzmann equation", "settings": {"functional": "r2SCAN", "temperature": 300, "grain": 100}}, "method": {"name": "the phonons' Boltzmann equation, for the crystal as relaxed in r²SCAN", "program": "dft"}, "notes": ["The remaining notes are on the crystal's structure and ground state.", "r²SCAN binds monovalent Cu in oxides too weakly against divalent Cu and the metal, by about 0.1 eV for each Cu atom in our test against measurement. So it makes Cu₂O unstable against CuO and Cu, though the real one is stable.", "Without a U, r²SCAN can turn an insulating oxide or halide with moments into a metal.", "The magnetic orders were compared without spin–orbit coupling, which is strong on Os, and can change which is lowest.", "r²SCAN can give a metal moments that are too large, or that the real one lacks, and can choose the wrong order."], "caution": "Some of these results are doubtful; see the notes after them.", "structure": {"cell": {"a": 5.57, "c": 8.592}, "sites": [["Ba", "4d", 0, 0.5, 0.25], ["Cu", "2a", 0, 0, 0], ["Os", "2b", 0, 0, 0.5], ["O", "4e", 0, 0, 0.2785], ["O", "8h", 0.2548, 0.2548, 0]], "relaxed_in": "r²SCAN", "starting_structure": "a calculated one from the Materials Project"}, "ground_state": {"method": "r²SCAN", "program": "dft", "energy_above_hull_meV_per_atom": 16, "magnetic_order": "ferromagnetic"}, "notes_on_the_results": {"notes": ["Those differ slightly, which adds to the error of any difference between the runs, and can by itself fail a check.", "The conductivity isn't settled, since in 18 of the 41 pairs of displaced supercells the electrons settled with other magnetic moments than the crystal's at rest. The supercells have other k-points and another smearing than the ground state, which can change a metal's moments too.", "The remaining notes are on the crystal's structure and ground state.", "The crystal's relaxation began in space group I4/m with 10 atoms in the primitive cell, and ended within 0.03 Å of the higher symmetry of space group I4/mmm."]}, "run_times": {"this_calculation": ["Drawing of randomly displaced supercells: 1 s on 4 vCPUs (AMD EPYC).", "r²SCAN single point, 69 runs (spin-polarised): from 26 s (50 atoms, 25 k-points) to 1.8 min (50 atoms, 72 k-points) on 16 vCPUs, summing to 64 min.", "r²SCAN single point, 16 runs (spin-polarised): from 90 s (30 atoms, 45 k-points) to 4.6 min (40 atoms, 60 k-points) on 16 vCPUs (AMD EPYC), summing to 50 min.", "r²SCAN single point (40 atoms, 50 k-points, spin-polarised): 9.2 min on 32 vCPUs (AMD EPYC).", "Together these used 35 vCPU-hours."]}}